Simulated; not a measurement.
{"material": "amorphous Sc₀.₈Y₀.₂O₁.₅ on monolayer MoS₂", "family": "amorphous insulators on monolayer channels", "design": {"channel": "MoS2", "host": "Sc", "guest": "Y", "share": 0.2, "nitrogen": 0}, "what": "one periodic stack of amorphous Sc₀.₈Y₀.₂O₁.₅ and monolayer MoS₂, with two interfaces", "formula": "Mo12Sc37Y9H8O73S24", "method": "A stack is periodic, with one perfect trigonal prismatic sheet of 12 formula units between the two faces of a film of the insulator. The film was melted and quenched alone by the learned potential PET-MAD, with every mass set to 25 u, and four hydrogens on each face, which extra anions balance (two H₂O in an oxide). Restraints kept it within 21 Å, the anions apart, and each hydrogen on an anion near its face. That potential, with D3's dispersion, laid the sheet on the film and set the stack's height. Then r²SCAN+rVV10 relaxed its atoms for up to about eight steps at Γ, and r²SCAN at one other k-point lined up the sheet and the film's middle by the potentials at their atoms. The insulator's edges are medians over 5 cells of the glass alone, which PET-MAD quenched and r²SCAN relaxed. They are from PBE0 with 1/ε∞ of exact exchange, in one snapshot of PET-MAD's zero-point and 300 K vibrations. The sheet is cut from the 2H crystal, as r²SCAN+rVV10 relaxes that. Its edges are the free sheet's in HSE06, each moved as spin–orbit coupling moves r²SCAN's. The code is our DFT code, but for the crystal, the spin–orbit shifts and the glass's ε∞, which are VASP's. VASP is version 6.6.1, in our patched build r9 for the channel, and our patched build r10 for the permittivity. Stacks and cells of the glass are tested by their structures, with limits of our own, and those that fail are left out of the means. A stack fails if its film flew apart in the melt, if its film is polarised, if it holds a molecule of N₂, or if it partly crystallised. A cell of the glass fails for either of the last two reasons, and also counts as partly crystallised if neighbouring cations' bond-order vectors q₆ overlap by over 0.5 on average. One with a bond between two anions is also run in r²SCAN on 2×2×2 k-points, and fails unless it has a gap of at least 0.5 eV there. Any that fail several tests are counted under only one. The method's own check against measurements was made without these tests. A film counts as polarised if its ions' formal charges, such as −2 for O, add up to a dipole of over 15 e Å, or if its potential varies by over 1 eV with depth. That potential is r²SCAN's at the atoms, less the bulk glass's, averaged over each of six layers 3 Å deep, and without the part that the two surfaces share in the median of this design's films. PET-MAD gives forces in two ways, as the gradient of its energy and by a quicker direct prediction, which needn't agree with it. The glass alone was quenched with the gradient. The stacks, and the glasses in the method's own check against measurements, were quenched with the direct forces.", "check_against_measurements": {"summary": "This method failed its check, against 20 barriers for holes by photoemission on MoS₂ and WS₂ of one or more layers. A change of insulator was 1.31 eV off (root mean square), where 0.5 was allowed and predicting no change gives 1.28. The values were 1.0 eV off, and the worst, one each of TiO₂ and ZnO, 2.5 eV. Three changes of channel on silica were 0.95 eV off, against 0.57. Six conduction edges by internal photoemission were from 0.4 eV too low to 1.4 eV too high. These figures are from before hydrogen was tethered to the anions in the melt. The channel's gap, which the barrier for electrons subtracts, is unchecked, as are the density, the permittivity and the bonds.", "properties": {}}, "caveats": ["A stack has a gap if r²SCAN gives it over 0.3 eV at its one k-point. The others are averaged in, and the mean is unsound if they are the majority.", "By our own rule, a cell is partly crystallised if its cations' strongest Bragg peak is over half a perfect crystal's. Glassy ones have 0.15 to 0.4 of it, and some lie between.", "The hybrid's gaps of these glasses can miss those of real films by about 2 eV either way. Silica's is 9.9 eV against a measured 8.9 (Afanas'ev and Stesmans, 2000).", "The quick quench leaves defects in some films, such as molecules of water, or silicon with under four anions."], "caution": "Some of these results are doubtful; see the notes after them.", "this_stack": {"electron_barrier_ev": 2.843, "hole_barrier_ev": 0.969, "r2scan_gap_at_one_k_point_ev": 1.885}, "mean_of_all_stacks": {"electron_barrier_ev": 3.258, "hole_barrier_ev": 0.554, "percent_with_a_gap": 100.0}, "stacks_in_the_mean": "14 of 16", "partly_crystallised": false, "strongest_bragg_peak_of_the_cations": 0.251, "closest_pair_across_without_hydrogen": {"atoms": "S–O", "angstrom": 2.79}, "hydrogens_on_no_anion": 0, "oxygens_with_two_or_more_hydrogens": 0, "quench_ps": 14.1, "structure_from_learned_potential": {"lattice_angstrom": [[11.0, 0.0, 0.0], [-5.5, 9.526, 0.0], [0.0, 0.0, 23.426]], "sites_fractional": [["Mo", 0.1801, 0.6672, 0.0687], ["S", 0.8499, 0.3339, 0.0038], ["S", 0.8466, 0.3336, 0.1358], ["Mo", 0.3457, 0.9987, 0.0686], ["S", 0.0136, 0.6662, 0.0017], ["S", 0.0135, 0.6681, 0.1349], ["Mo", 0.18, 0.166, 0.0687], ["S", 0.8472, 0.8334, 0.0008], ["S", 0.847, 0.8341, 0.1338], ["Mo", 0.3481, 0.5002, 0.0696], ["S", 0.0143, 0.1679, 0.0022], ["S", 0.0122, 0.1638, 0.1353], ["Mo", 0.5136, 0.8338, 0.0677], ["S", 0.181, 0.4992, 0.004], ["S", 0.1812, 0.501, 0.1359], ["Mo", 0.5146, 0.3348, 0.0686], ["S", 0.181, 0.0004, 0.0016], ["S", 0.1799, 0.9992, 0.134], ["Mo", 0.6814, 0.6678, 0.0677], ["S", 0.3466, 0.3335, 0.003], ["S", 0.3487, 0.3333, 0.135], ["Mo", 0.8468, 0.9993, 0.0674], ["S", 0.5122, 0.6654, 0.0025], ["S", 0.5158, 0.6686, 0.1346], ["Mo", 0.681, 0.1668, 0.0685], ["S", 0.3459, 0.8337, 0.0021], ["S", 0.3475, 0.8327, 0.134], ["Mo", 0.848, 0.5006, 0.0687], ["S", 0.5122, 0.1665, 0.003], ["S", 0.5134, 0.1667, 0.1353], ["Mo", 0.013, 0.8332, 0.0676], ["S", 0.682, 0.5004, 0.0019], ["S", 0.6812, 0.5026, 0.1346], ["Mo", 0.014, 0.3325, 0.0701], ["S", 0.6802, 0.0016, 0.0007], ["S", 0.681, 0.9997, 0.134], ["O", 0.4878, 0.8109, 0.4053], ["O", 0.5059, 0.7339, 0.5427], ["O", 0.4799, 0.1761, 0.5899], ["O", 0.7631, 0.9618, 0.4272], ["O", 0.366, 0.9113, 0.2681], ["Sc", 0.448, 0.7017, 0.796], ["Sc", 0.8633, 0.1853, 0.6579], ["Y", 0.6704, 0.0567, 0.8527], ["Sc", 0.715, 0.8747, 0.5129], ["Sc", 0.6809, 0.6342, 0.8412], ["Y", 0.0076, 0.8462, 0.3461], ["O", 0.063, 0.7971, 0.5972], ["Sc", 0.5415, 0.5684, 0.5384], ["O", 0.0386, 0.4953, 0.8868], ["Sc", 0.3742, 0.2054, 0.5146], ["O", 0.9838, 0.265, 0.5872], ["O", 0.4981, 0.5489, 0.3498], ["Sc", 0.3664, 0.389, 0.4095], ["O", 0.6688, 0.353, 0.2835], ["O", 0.0135, 0.646, 0.4918], ["O", 0.7711, 0.7258, 0.5569], ["Sc", 0.0342, 0.6004, 0.5742], ["O", 0.8171, 0.5658, 0.8316], ["O", 0.5209, 0.3355, 0.409], ["O", 0.9733, 0.6983, 0.7128], ["O", 0.6504, 0.0241, 0.5194], ["O", 0.3117, 0.3306, 0.7114], ["Sc", 0.8528, 0.1998, 0.5154], ["Y", 0.1991, 0.8647, 0.6773], ["O", 0.3314, 0.8307, 0.5032], ["Sc", 0.5275, 0.2357, 0.8679], ["O", 0.4903, 0.1211, 0.4709], ["Sc", 0.6658, 0.3292, 0.469], ["O", 0.1447, 0.9523, 0.758], ["Sc", 0.3691, 0.2766, 0.6371], ["O", 0.6105, 0.915, 0.7777], ["O", 0.8844, 0.2137, 0.8447], ["O", 0.6571, 0.6851, 0.4604], ["Y", 0.3426, 0.6531, 0.6177], ["O", 0.5681, 0.3821, 0.6736], ["Sc", 0.8417, 0.6823, 0.4808], ["O", 0.0874, 0.9644, 0.2647], ["O", 0.3602, 0.4791, 0.4835], ["O", 0.243, 0.2399, 0.5651], ["Sc", 0.3272, 0.486, 0.2951], ["O", 0.7954, 0.5125, 0.4302], ["Y", 0.7854, 0.902, 0.7261], ["Sc", 0.4538, 0.9926, 0.5532], ["O", 0.4534, 0.0282, 0.8654], ["O", 0.3094, 0.7859, 0.7611], ["O", 0.432, 0.0397, 0.7221], ["Y", 0.0735, 0.0114, 0.5812], ["O", 0.2169, 0.3497, 0.3537], ["Sc", 0.167, 0.626, 0.8242], ["O", 0.456, 0.6971, 0.7004], ["O", 0.1913, 0.5532, 0.5421], ["O", 0.2597, 0.4984, 0.8052], ["O", 0.5085, 0.0503, 0.3576], ["O", 0.2087, 0.6389, 0.4106], ["O", 0.697, 0.999, 0.6638], ["O", 0.2254, 0.9022, 0.389], ["O", 0.2252, 0.0801, 0.6555], ["Sc", 0.646, 0.7609, 0.3861], ["Y", 0.6853, 0.4952, 0.346], ["Sc", 0.9471, 0.5095, 0.6973], ["O", 0.7835, 0.7298, 0.3438], ["O", 0.8554, 0.539, 0.6192], ["Y", 0.5069, 0.151, 0.2728], ["O", 0.5786, 0.4049, 0.5311], ["Sc", 0.5057, 0.9114, 0.7026], ["Sc", 0.5661, 0.2396, 0.7337], ["O", 0.602, 0.761, 0.8713], ["Sc", 0.8445, 0.3926, 0.848], ["O", 0.9185, 0.0311, 0.5227], ["O", 0.7773, 0.2432, 0.4331], ["O", 0.1364, 0.7881, 0.8411], ["Sc", 0.351, 0.367, 0.8013], ["O", 0.794, 0.3405, 0.5383], ["O", 0.0351, 0.289, 0.4668], ["Sc", 0.3788, 0.1175, 0.3944], ["O", 0.2499, 0.1808, 0.4427], ["Sc", 0.0079, 0.0793, 0.4375], ["O", 0.8294, 0.8149, 0.8038], ["Sc", 0.9751, 0.7613, 0.7943], ["Sc", 0.3489, 0.673, 0.4742], ["Sc", 0.6197, 0.0381, 0.427], ["O", 0.6723, 0.2417, 0.8007], ["Sc", 0.0456, 0.3027, 0.7955], ["Sc", 0.1705, 0.8467, 0.4729], ["Sc", 0.3077, 0.9532, 0.8021], ["O", 0.3498, 0.7212, 0.872], ["O", 0.9958, 0.4653, 0.7744], ["O", 0.024, 0.0509, 0.3572], ["Sc", 0.1642, 0.3599, 0.5339], ["O", 0.9582, 0.5944, 0.3407], ["O", 0.9486, 0.9387, 0.6612], ["O", 0.3855, 0.8713, 0.6271], ["O", 0.2973, 0.6549, 0.2928], ["O", 0.7732, 0.3012, 0.676], ["O", 0.125, 0.5989, 0.651], ["O", 0.4275, 0.2298, 0.7939], ["O", 0.4261, 0.4992, 0.6125], ["O", 0.1573, 0.2077, 0.8067], ["O", 0.4962, 0.4202, 0.8787], ["O", 0.7075, 0.698, 0.6857], ["O", 0.2424, 0.0034, 0.529], ["O", 0.5316, 0.5665, 0.7815], ["Sc", 0.5173, 0.5472, 0.6943], ["Sc", 0.1376, 0.1203, 0.7269], ["Sc", 0.863, 0.7253, 0.6377], ["O", 0.9877, 0.8649, 0.448], ["O", 0.7008, 0.2778, 0.9059], ["Sc", 0.6789, 0.3517, 0.6044], ["Y", 0.989, 0.4864, 0.422], ["O", 0.9687, 0.1649, 0.7243], ["O", 0.2453, 0.3316, 0.243], ["O", 0.351, 0.1774, 0.3167], ["Sc", 0.3375, 0.8134, 0.3542], ["Sc", 0.1719, 0.1749, 0.2974], ["H", 0.1205, 0.944, 0.2302], ["H", 0.3287, 0.7124, 0.2589], ["H", 0.3152, 0.8677, 0.2337], ["H", 0.9881, 0.5719, 0.3055], ["H", 0.37, 0.8129, 0.8851], ["H", 0.0735, 0.485, 0.9229], ["H", 0.4651, 0.4308, 0.9159], ["H", 0.531, 0.729, 0.9008]]}, "structure_after_r2scan": {"lattice_angstrom": [[11.0, 0.0, 0.0], [-5.5, 9.526, 0.0], [0.0, 0.0, 23.426]], "sites_fractional": [["Mo", 0.2035, 0.65, 0.0735], ["S", 0.8713, 0.3166, 0.0078], ["S", 0.8708, 0.3174, 0.1414], ["Mo", 0.3707, 0.9826, 0.0746], ["S", 0.0367, 0.6508, 0.0071], ["S", 0.0375, 0.6502, 0.1409], ["Mo", 0.2042, 0.1504, 0.0747], ["S", 0.8704, 0.8163, 0.0071], ["S", 0.8703, 0.8168, 0.1407], ["Mo", 0.3703, 0.4829, 0.0748], ["S", 0.0382, 0.151, 0.0077], ["S", 0.037, 0.1493, 0.1414], ["Mo", 0.5372, 0.8167, 0.0737], ["S", 0.2038, 0.4824, 0.0077], ["S", 0.2043, 0.4848, 0.141], ["Mo", 0.5383, 0.3177, 0.0742], ["S", 0.2044, 0.9836, 0.0076], ["S", 0.2043, 0.9829, 0.1403], ["Mo", 0.7041, 0.6498, 0.0743], ["S", 0.3703, 0.3162, 0.0081], ["S", 0.3719, 0.3169, 0.1411], ["Mo", 0.871, 0.9837, 0.0738], ["S", 0.5365, 0.6486, 0.0078], ["S", 0.5373, 0.6503, 0.1412], ["Mo", 0.7049, 0.1508, 0.0744], ["S", 0.3705, 0.8175, 0.0071], ["S", 0.3704, 0.8147, 0.1404], ["Mo", 0.8708, 0.4835, 0.0741], ["S", 0.5368, 0.1496, 0.0084], ["S", 0.5374, 0.1502, 0.1415], ["Mo", 0.0366, 0.8163, 0.0741], ["S", 0.7046, 0.4837, 0.0071], ["S", 0.7047, 0.4842, 0.141], ["Mo", 0.0374, 0.3166, 0.0751], ["S", 0.7041, 0.9846, 0.0068], ["S", 0.7043, 0.983, 0.1405], ["O", 0.4799, 0.8129, 0.4028], ["O", 0.4991, 0.7383, 0.5406], ["O", 0.4746, 0.1816, 0.5883], ["O", 0.7557, 0.9655, 0.4261], ["O", 0.3295, 0.9091, 0.2697], ["Sc", 0.4415, 0.7072, 0.7926], ["Sc", 0.8575, 0.1913, 0.6562], ["Y", 0.6691, 0.0627, 0.8485], ["Sc", 0.7082, 0.8795, 0.5116], ["Sc", 0.677, 0.6419, 0.8386], ["Y", 0.0008, 0.8516, 0.3445], ["O", 0.0558, 0.7992, 0.5945], ["Sc", 0.535, 0.5727, 0.5364], ["O", 0.0375, 0.5071, 0.8918], ["Sc", 0.3677, 0.2109, 0.5131], ["O", 0.977, 0.2738, 0.5853], ["O", 0.4905, 0.5533, 0.3475], ["Sc", 0.3596, 0.3928, 0.4072], ["O", 0.6515, 0.3526, 0.28], ["O", 0.0047, 0.649, 0.4898], ["O", 0.764, 0.7288, 0.555], ["Sc", 0.0225, 0.5978, 0.572], ["O", 0.817, 0.5769, 0.8317], ["O", 0.5139, 0.3392, 0.4056], ["O", 0.9688, 0.7045, 0.7119], ["O", 0.6431, 0.0299, 0.5178], ["O", 0.3055, 0.3344, 0.7102], ["Sc", 0.8458, 0.2058, 0.5134], ["Y", 0.1922, 0.8673, 0.6755], ["O", 0.3277, 0.8376, 0.4987], ["Sc", 0.5298, 0.2461, 0.8658], ["O", 0.4839, 0.1269, 0.4687], ["Sc", 0.6582, 0.3345, 0.466], ["O", 0.1431, 0.9583, 0.7567], ["Sc", 0.3628, 0.2798, 0.6356], ["O", 0.6068, 0.9207, 0.7751], ["O", 0.8835, 0.2256, 0.8454], ["O", 0.6495, 0.6892, 0.4585], ["Y", 0.3353, 0.6571, 0.6155], ["O", 0.562, 0.3863, 0.6718], ["Sc", 0.8335, 0.6857, 0.4783], ["O", 0.0695, 0.9688, 0.2616], ["O", 0.3541, 0.483, 0.4815], ["O", 0.2351, 0.2431, 0.5635], ["Sc", 0.3206, 0.491, 0.2931], ["O", 0.7879, 0.5171, 0.4266], ["Y", 0.7788, 0.9056, 0.7229], ["Sc", 0.4449, 0.9972, 0.5509], ["O", 0.4552, 0.0374, 0.8641], ["O", 0.3053, 0.7903, 0.7601], ["O", 0.4313, 0.0468, 0.7217], ["Y", 0.0677, 0.0148, 0.5792], ["O", 0.2099, 0.3526, 0.3507], ["Sc", 0.163, 0.6319, 0.8254], ["O", 0.4504, 0.7023, 0.6987], ["O", 0.1853, 0.5591, 0.5397], ["O", 0.2528, 0.503, 0.8048], ["O", 0.4979, 0.0499, 0.3559], ["O", 0.2007, 0.6395, 0.4082], ["O", 0.6919, 0.0045, 0.6613], ["O", 0.2155, 0.9044, 0.3888], ["O", 0.2199, 0.0831, 0.6538], ["Sc", 0.6384, 0.765, 0.3842], ["Y", 0.6772, 0.4997, 0.3425], ["Sc", 0.9417, 0.5157, 0.6967], ["O", 0.7769, 0.7346, 0.342], ["O", 0.8481, 0.5427, 0.6194], ["Y", 0.4941, 0.1471, 0.273], ["O", 0.5719, 0.4083, 0.5288], ["Sc", 0.5008, 0.917, 0.6998], ["Sc", 0.5658, 0.2474, 0.7326], ["O", 0.6025, 0.7696, 0.8713], ["Sc", 0.8437, 0.4037, 0.8499], ["O", 0.9112, 0.0371, 0.5219], ["O", 0.7689, 0.246, 0.4313], ["O", 0.1353, 0.7957, 0.8406], ["Sc", 0.3452, 0.3715, 0.7997], ["O", 0.7933, 0.3535, 0.5353], ["O", 0.0281, 0.2929, 0.4648], ["Sc", 0.3684, 0.1195, 0.393], ["O", 0.2434, 0.1846, 0.4411], ["Sc", 0.9992, 0.0827, 0.4364], ["O", 0.8245, 0.8213, 0.8008], ["Sc", 0.9733, 0.7709, 0.7933], ["Sc", 0.3418, 0.6758, 0.472], ["Sc", 0.6104, 0.0403, 0.4257], ["O", 0.6719, 0.2529, 0.8017], ["Sc", 0.0403, 0.3091, 0.7925], ["Sc", 0.1617, 0.85, 0.4727], ["Sc", 0.3066, 0.9594, 0.8007], ["O", 0.3507, 0.7307, 0.8706], ["O", 0.9927, 0.4741, 0.7748], ["O", 0.0157, 0.0551, 0.3559], ["Sc", 0.1576, 0.3643, 0.5321], ["O", 0.9532, 0.6012, 0.3381], ["O", 0.9454, 0.9441, 0.6601], ["O", 0.3782, 0.8754, 0.6253], ["O", 0.2889, 0.6582, 0.2895], ["O", 0.7662, 0.3058, 0.6757], ["O", 0.1175, 0.6022, 0.6491], ["O", 0.4262, 0.2384, 0.7924], ["O", 0.4183, 0.5026, 0.6106], ["O", 0.1513, 0.2127, 0.8046], ["O", 0.4951, 0.4282, 0.8774], ["O", 0.7016, 0.7018, 0.6834], ["O", 0.2399, 0.0083, 0.5285], ["O", 0.5249, 0.5723, 0.7795], ["Sc", 0.5113, 0.5508, 0.6922], ["Sc", 0.1308, 0.1231, 0.725], ["Sc", 0.8579, 0.7298, 0.6355], ["O", 0.9801, 0.8713, 0.4474], ["O", 0.7004, 0.2967, 0.9089], ["Sc", 0.6727, 0.3563, 0.6023], ["Y", 0.9797, 0.4891, 0.42], ["O", 0.9611, 0.1701, 0.7228], ["O", 0.2414, 0.3368, 0.2402], ["O", 0.3376, 0.176, 0.3152], ["Sc", 0.3244, 0.8124, 0.3534], ["Sc", 0.162, 0.1785, 0.2954], ["H", 0.1096, 0.9496, 0.2288], ["H", 0.3057, 0.7106, 0.2545], ["H", 0.261, 0.8623, 0.2402], ["H", 0.9894, 0.5844, 0.3033], ["H", 0.3696, 0.822, 0.8839], ["H", 0.0688, 0.4565, 0.9153], ["H", 0.466, 0.4425, 0.9144], ["H", 0.5238, 0.7376, 0.8971]]}, "definitions": "The barrier for holes is the channel's valence edge less the insulator's, and that for electrons is the insulator's conduction edge less the channel's. By our own rule, the glass's valence edge passes over one filled level for every 20 anions, which in oxides usually puts it 0.2 to 0.7 eV under the highest, and with nitrogen can put it further. Its conduction edge passes over up to as many empty levels that are spread over fewer than ten atoms.", "notes_on_the_results": {"caveats": ["The barriers rest on the dipoles of the film's faces, which the potential and the assumed amount of hydrogen set, and the standard errors leave that out. The potential feels no long-range field, and nothing keeps a film unpolarised. So a stack's barriers are for the film's middle, between faces whose own can differ by up to 1 eV in the stacks that count. An insulator that is grown on a sheet may meet it quite differently, and its screening of the sheet's gap isn't included."]}, "run_times": ["r²SCAN and HSE06 on the channel in our DFT code, 2 runs (3 to 12 atoms): 8 to 30 s each on 16 vCPUs (AMD EPYC, Intel Xeon).", "melt and quench of the film with PET-MAD, 16 runs (127 atoms): 1,062 to 2,477 s each on 4 vCPUs (AMD EPYC, Intel Xeon).", "relaxation of the sheet on the film with PET-MAD and D3, 16 runs (163 atoms): 277 to 875 s each on 4 vCPUs (AMD EPYC, Intel Xeon).", "r²SCAN+rVV10 relaxation of the stack in our DFT code, 16 runs (163 atoms): 62 to 233 s each on 16 vCPUs (AMD EPYC, Intel Xeon).", "melt, quench and vibrations of the glass with PET-MAD, on its energy's gradient, 6 runs (100 atoms): 3,482 to 4,461 s each on 4 vCPUs (AMD EPYC).", "r²SCAN relaxation of the glass in our DFT code, 6 runs (100 atoms): 92 to 617 s each on 16 vCPUs (AMD EPYC, Intel Xeon).", "levels of the glass in our DFT code, once with HSE06 and twice with dielectric-dependent PBE0, 6 runs (100 atoms): 216 to 330 s each on 16 vCPUs (AMD EPYC, Intel Xeon)."]}